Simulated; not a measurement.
{"formula": "LaHfPt", "space_group": "P4/nmm", "property": "plasma frequency and Fermi velocity", "method": {"name": "r²SCAN", "program": "The DFT code and BoltzTraP2 26.3.1", "known_error": "In our tests on 28 metals, its plasma frequencies missed the measured ones by 13% in the median and were mostly too high, most of all in the magnets Fe and FeSn, at 1.7 and 2.6 times the measured."}, "notes": ["BoltzTraP2 interpolated the bands from 320 irreducible k-points. The sums over the Fermi surface are at 300 K, without spin–orbit coupling. The plasma frequency is Drude's, unscreened. All electrons are taken to have one mean free path λ, which isn't calculated. Correlations that make electrons heavier are left out."], "structure": {"origin_choice": 2, "cell": {"a": 4.701, "c": 6.904}, "sites": [["La", "2c", 0.25, 0.25, 0.38], ["Hf", "2a", 0.75, 0.25, 0], ["Pt", "2c", 0.25, 0.25, 0.8087]], "relaxed_in": "r²SCAN", "starting_structure": "a calculated one from the Alexandria database"}, "values": {"plasma_frequency_eV": 4.19, "rms_fermi_velocity_1e5_m_per_s": 4.81, "resistivity_times_mean_free_path_1e-16_ohm_m2": 14.0, "lowest_plasma_frequency_eV": 3.83, "highest_plasma_frequency_eV": 4.82, "resistivity_times_mean_free_path_along_best_axis_1e-16_ohm_m2": 11.0, "resistivity_times_mean_free_path_along_worst_axis_1e-16_ohm_m2": 16.2}, "ground_state": {"method": "r²SCAN", "program": "dft", "energy_above_hull_meV_per_atom": 0, "magnetic_order": "none"}, "notes_on_the_results": {"notes": ["The plasma frequency is 3.83 eV in the ab plane and 4.82 along c, with a root mean square of 4.19. On their own k-mesh, these sums have 0.74 states per eV and atom at the Fermi level.", "The resistivity times λ is 16.2 × 10⁻¹⁶ Ω m² in the ab plane and 11.0 along c, with a harmonic mean of 14.0."]}, "run_times": {"this_property": ["r²SCAN single point with band energies, 2 runs (6 atoms, 294 k-points): 17 s (bands at 60 k-points) and 24 s (bands at 144 k-points) on 4 vCPUs (AMD EPYC).", "r²SCAN single point with band energies, 3 runs (6 atoms, 294 k-points, bands at 320 k-points): 10 to 18 s each on 16 vCPUs (AMD EPYC), summing to 39 s.", "BoltzTraP2, band interpolation and Boltzmann transport, 3 runs (6 atoms, 5 bands): from 4 s (60 irreducible k-points) to 4 s (320 irreducible k-points) on 4 vCPUs (AMD EPYC), summing to 12 s.", "Together these used 14 vCPU-minutes."]}}